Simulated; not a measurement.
{"formula": "V4O9", "space_group": "Pnma", "property": "a calculation that gave no result", "of": {"calculation": "magnetocrystalline anisotropy", "settings": {"functional": "r2SCAN", "self-consistent": false}}, "method": {"name": "magnetocrystalline anisotropy, for the crystal as relaxed in r²SCAN+U (U = 1 eV on V)", "program": "dft"}, "notes": ["The remaining notes are on the crystal's structure and ground state.", "r²SCAN+U can choose the wrong magnetic order, or give one to a crystal that really has none.", "A U can give moments to a compound with one d electron that really has none, as it does the metal SrVO₃, and VO₂, whose ions really pair."], "caution": "The crystal's structure or ground state is in some doubt; see the notes after the results.", "structure": {"cell": {"a": 17.733, "b": 3.624, "c": 9.398}, "sites": [["V", "4c", 0.0067, 0.25, 0.2292], ["V", "4c", 0.1838, 0.25, 0.0447], ["V", "4c", 0.3334, 0.25, 0.2951], ["V", "4c", 0.4194, 0.25, 0.96], ["O", "4c", 0.0511, 0.25, 0.4501], ["O", "4c", 0.1073, 0.25, 0.1423], ["O", "4c", 0.1558, 0.25, 0.8425], ["O", "4c", 0.2609, 0.25, 0.1851], ["O", "4c", 0.2978, 0.25, 0.4875], ["O", "4c", 0.3338, 0.25, 0.9145], ["O", "4c", 0.4116, 0.25, 0.1564], ["O", "4c", 0.454, 0.25, 0.4089], ["O", "4c", 0.4761, 0.25, 0.7761]], "relaxed_in": "r²SCAN+U (U = 1 eV on V)", "starting_structure": "a measured one from the Crystallography Open Database"}, "ground_state": {"method": "r²SCAN+U", "program": "dft", "energy_above_hull_meV_per_atom": 9, "magnetic_order": "ferromagnetic", "kind_of_order_is_decided_in_this_method": false}, "notes_on_the_results": {"notes": ["The anisotropy is not settled, since the spins' response to spin–orbit coupling could not be solved.", "The remaining notes are on the crystal's structure and ground state.", "Started from a learned potential's guess instead, DFT relaxes the crystal into another form, with space group Pnma and 11.74 Å³ per atom, which is 3 meV per atom lower.", "The magnetic order is undecided, since the lowest states are too close to rank with confidence.", "The crystal comes out as a metal with its U, which suits insulators: a U favours moments, and an order of charges or orbitals that would open a gap can be missed."]}, "run_times": {"this_calculation": ["r²SCAN single point with force-theorem magnetic anisotropy, stopped by an error (52 atoms, 80 k-points, spin-polarised): 8.2 min on 16 vCPUs (AMD EPYC)."]}}